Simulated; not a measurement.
{"formula": "Sc2Fe3Al", "space_group": "P6_3/mmc", "property": "magnetic moments under pressure", "method": {"name": "r²SCAN, from cells of slightly less and more volume with the shape and atoms relaxed, at 0 K", "program": "dft", "known_error": "In our tests of r²SCAN on three strongly magnetic metals, the net moment's fall with pressure was within 12% of the measured one in two of them, but three times too small in YFe₂, and in 29 crystals whose d ln m/d ln V was 1 or more, another meta-GGA found no magnetic order in half, and typically differed by a factor of two in the rest."}, "notes": ["The remaining notes are on the crystal's structure and ground state.", "r²SCAN puts the magnetic metals Cr, Fe and Co too low in energy beside many of their compounds, so one that has been made can seem unstable, most of all where that element is among its competing phases.", "r²SCAN can give a metal moments that are too large, or that the real one lacks, and can choose the wrong order."], "structure": {"cell": {"a": 5.09, "c": 8.172}, "sites": [["Sc", "4f", "1/3", "2/3", 0.0647], ["Fe", "6h", 0.8267, 0.6534, 0.25], ["Al", "2a", 0, 0, 0]], "relaxed_in": "r²SCAN", "starting_structure": "a calculated one from the Alexandria database"}, "values": {"log_moment_slope_with_log_volume": 1.1, "hydrostatic_bulk_modulus_GPa": 103}, "ground_state": {"method": "r²SCAN", "program": "dft", "energy_above_hull_meV_per_atom": 10, "magnetic_order": "antiferromagnetic"}, "notes_on_the_results": {"notes": ["With 2% less and more volume (steps of 0.02 in ln V), and the shape and atoms relaxed, in the same magnetic order, the pressure changes by +2.14 and −1.97 GPa, which is a bulk modulus of 103 GPa. Each 1% of volume changes a by 0.30% and c by 0.40%.", "The integral of the spin density's size, which is 1.55 μB per atom, changes by −2.23% when squeezed and by +2.16% when stretched, so d ln m/d ln V is 1.10."]}, "run_times": {"this_property": ["r²SCAN relaxation in a fixed cell, 5 runs (12 atoms, 600 k-points, spin-polarised): from 34 s (1 step) to 84 s (3 steps) on 16 vCPUs (Intel Xeon), summing to 4.9 min."]}}